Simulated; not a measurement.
{"formula": "C24H32N2NiO10", "space_group": "P-1", "property": "refractive index and optical absorption", "method": {"name": "r²SCAN+rVV10 by independent particles, moved to HSE06's gap, without excitons, local fields, phonons or spin–orbit coupling", "program": "dft", "known_error": "We have no test on magnets, and in our tests on 54 other crystals with direct gaps over 1.2 eV, it missed the refractive index measured below the gap by 3% on average."}, "notes": ["In a magnet one shift for all transitions is crude, and those within an ion's own shell, which colour many such crystals, are missing.", "The onsets share the error of HSE06's gap. In our tests on 44 magnetic insulators of 3d metals, HSE06 missed the measured gap, mostly an edge of absorption, by 0.7 eV on average, and was usually too wide.", "Coordinates of k are in the reciprocal axes of the conventional cell.", "The remaining notes are on the crystal's structure and ground state.", "Without a U, the gap in r²SCAN+rVV10 of a compound with moments on an open d shell can be several times too narrow.", "r²SCAN+rVV10 can choose the wrong magnetic order, or give one to a crystal that really has none."], "caution": "The crystal's structure or ground state is in some doubt; see the notes after the results.", "values": {"refractive_index_at_long_wavelengths": 1.73, "electronic_permittivity": 2.99, "refractive_index_at_589_nm": 1.78, "refractive_index_at_589_nm_by_polarisation": {"at 49° from c": 1.51, "at 27° from b": 1.81, "at 41° from c": 1.97}, "birefringence_at_long_wavelengths": 0.407, "birefringence_at_589_nm": 0.464, "abbe_number": 22, "onset_of_direct_absorption_at_1_per_μm_eV": 3.85, "onset_above_band_gap_eV": 0.32, "onset_of_direct_absorption_at_10_per_μm_eV": 4.35, "direct_absorption_at_589_nm_per_μm": 0, "efficiency_of_an_ideal_solar_cell_0.5_μm_thick_by_direct_absorption_percent": 0.2}, "structure": {"cell": {"a": 7.158, "b": 8.685, "c": 10.76, "alpha": 78.7, "beta": 72.7, "gamma": 71.08}, "sites": [["N", "2i", 0.1005, 0.2199, 0.9371], ["H", "2i", 0.0205, 0.9505, 0.3612], ["H", "2i", 0.1242, 0.2638, 0.3917], ["H", "2i", 0.1476, 0.7185, 0.7141], ["H", "2i", 0.1828, 0.73, 0.1866], ["H", "2i", 0.199, 0.9391, 0.767], ["H", "2i", 0.1923, 0.9971, 0.5435], ["H", "2i", 0.2913, 0.4854, 0.3379], ["H", "2i", 0.2681, 0.6904, 0.4609], ["H", "2i", 0.338, 0.9759, 0.3046], ["H", "2i", 0.3608, 0.9009, 0.8504], ["H", "2i", 0.3597, 0.5701, 0.8656], ["H", "2i", 0.3338, 0.2138, 0.5991], ["H", "2i", 0.3629, 0.4102, 0.5344], ["H", "2i", 0.4581, 0.3196, 0.0231], ["H", "2i", 0.4312, 0.7125, 0.3027], ["H", "2i", 0.4964, 0.2415, 0.4414], ["Ni", "1a", 0, 0, 0], ["C", "2i", 0.0444, 0.3539, 0.8514], ["C", "2i", 0.0759, 0.369, 0.3235], ["C", "2i", 0.0755, 0.621, 0.734], ["C", "2i", 0.1118, 0.6319, 0.2087], ["C", "2i", 0.1382, 0.4838, 0.8228], ["C", "2i", 0.1701, 0.4959, 0.2933], ["C", "2i", 0.2432, 0.2139, 0.9948], ["C", "2i", 0.2904, 0.4708, 0.8855], ["C", "2i", 0.2902, 0.0686, 0.0935], ["C", "2i", 0.3433, 0.3356, 0.9715], ["C", "2i", 0.3789, 0.7541, 0.4003], ["C", "2i", 0.4432, 0.2794, 0.5402], ["O", "2i", 0.1245, 0.0306, 0.6315], ["O", "2i", 0.1975, 0.9624, 0.1096], ["O", "2i", 0.2311, 0.8845, 0.8514], ["O", "2i", 0.2706, 0.9247, 0.3898], ["O", "2i", 0.4151, 0.0609, 0.1573]], "relaxed_in": "r²SCAN+rVV10", "starting_structure": "a measured one from the Crystallography Open Database"}, "ground_state": {"method": "r²SCAN+rVV10", "program": "dft", "energy_above_hull_meV_per_atom": 125, "magnetic_order": "ferromagnetic", "kind_of_order_is_decided_in_this_method": false}, "notes_on_the_results": {"notes": ["Every transition is moved up by 1.36 eV, which makes the least direct gap 3.58 eV, as in HSE06. The band gap in HSE06 is 3.53 eV, and without a phonon or the flip of a spin nothing is absorbed between the two.", "The transition across r²SCAN+rVV10's least direct gap, at the zone-boundary point k = (0, 0.5, 0), is forbidden or nearly so: its Kane energy 2|p|²/m is under 0.01 eV. The first transition at that point whose mean Kane energy is 1 eV or more lies 1.36 eV higher.", "Some polarisation reaches 1 per μm at 3.83 eV, and at 4.93 eV all of them do, a spread of 1.10 eV. The first polarisation lies at 35° from b and the last at 49° from c, 80° apart.", "Up to 11 eV, the mean ε₂, smoothed by 0.1 eV, has 5 peaks, of which the lowest in energy and the most prominent are 0.99 at 4.4 eV, 4.2 at 5.1 eV, 4.6 at 5.6 eV and 2.3 at 6.3 eV.", "The remaining notes are on the crystal's structure and ground state.", "Its volume ends 8% smaller than in the measured structure from which it began. The calculation leaves out thermal and zero-point expansion.", "The magnetic order is undecided, since the lowest states are too close to rank with confidence. The spins lie 7.2 Å or more apart and hardly couple, so they would be paramagnetic at all but the lowest temperatures.", "The gap depends on the order: in r²SCAN+rVV10 and on the same k-points, another state, with opposed spins and no net moment, has a gap that is 0.06 eV wider."]}, "run_times": {"this_property": ["HSE06 single point with band energies (69 atoms, 12 k-points, bands at 6 k-points, spin-polarised): 64 s on 32 vCPUs (Intel Xeon).", "r²SCAN+rVV10 single point with independent-particle optics (69 atoms, 72 k-points, 268 bands, k·p interpolation between the k-points, spin-polarised): 1.9 min on 16 vCPUs (AMD EPYC).", "r²SCAN+rVV10 single point with independent-particle optics (69 atoms, 72 k-points, 1 k-point for the optics, 92 empty bands, spin-polarised): 5.0 min on 16 vCPUs (Intel Xeon).", "Together these used 2.4 vCPU-hours."]}}